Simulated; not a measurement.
{"material": "amorphous P₂O₅ on GaN", "family": "amorphous insulators on GaN and silicon carbide", "design": {"channel": "GaN", "host": "P", "guest": null, "share": 0.1, "nitrogen": 0}, "what": "one cell of amorphous P₂O₅", "formula": "O80P32", "method": "Quenched from the melt with the learned potential PET-MAD, which also gave the vibrations, and relaxed with its cell in r²SCAN (our DFT code). The gap with vibrations is from one snapshot, so its difference from the gap at rest is noisy. A gap is at Γ. It passes over one filled level for every 20 anions, and up to as many empty ones that are spread over fewer than ten atoms. The optical permittivity is from r²SCAN in VASP.", "check_against_measurements": {"summary": "Barriers for holes were compared with 18 photoemission values from three groups, mostly of simple oxides on GaN. A change of insulator within one group's values was 0.63 eV off, against 1.03 eV for predicting no change, but among the metal oxides alone it was hardly better than predicting no change. Barriers for electrons failed the same check (1.6 eV off, no better than no change), and oxynitrides, the interface's own dipole and the other properties are unchecked.", "properties": {"barrier for holes": {"bar": "missed, with an error in a change of 0.63 eV, where 0.5 was allowed and predicting no change gives 1.03", "least_change_taken_as_resolved": "0.65 eV"}}, "failed": {"barrier for electrons": "an error in a change of 1.63 eV, against a bar of 0.50 and 1.60 for predicting no change"}}, "known_limit": "Against 12 measured cases on GaN and SiC, ten of this method's conduction edges were within about 0.8 eV, as often high as low. MgO's was about 3 eV too low, and that of an oxide of Al and Ti 1.5 eV too high. So a change in the barrier for electrons between insulators was no better than predicting none.", "caveats": ["By our own rule, a cell is partly crystallised if its cations' strongest Bragg peak is over half a perfect crystal's. Glassy ones have 0.15 to 0.4 of it, and some lie between.", "The hybrid's gaps of these glasses can miss those of real films by about 2 eV either way. Silica's is 9.9 eV against a measured 8.9 (Afanas'ev and Stesmans, 2000), and MgO's barriers on GaN are 2.3 eV for holes and 0.1 for electrons, against a measured 1.2 and 2.8 (Supardan and colleagues, 2019)."], "quench_ps": 14.1, "partly_crystallised": false, "density_g_cm3": 2.009, "optical_permittivity_zz": 2.049, "gap_ev": {"r2scan": 4.621, "hse06": 5.788, "dielectric_dependent_pbe0": 9.154, "dielectric_dependent_pbe0_with_vibrations": 8.671}, "cations": {"P": {"anions_around": 4.0, "median_bond_angstrom": 1.58}}, "largest_force_left_ev_angstrom": 0.153, "structure_from_learned_potential": {"lattice_angstrom": [[13.327, 0.0, 0.0], [0.0, 13.327, 0.0], [0.0, 0.0, 13.327]], "sites_fractional": [["O", 0.7666, 0.1273, 0.6016], ["P", 0.5765, 0.9839, 0.9986], ["P", 0.7647, 0.5398, 0.6507], ["P", 0.5271, 0.6503, 0.3436], ["P", 0.4476, 0.0508, 0.3419], ["O", 0.9678, 0.8761, 0.8889], ["O", 0.6845, 0.2395, 0.3795], ["O", 0.6622, 0.4965, 0.935], ["P", 0.6156, 0.6868, 0.7036], ["O", 0.74, 0.8753, 0.6172], ["O", 0.3994, 0.4552, 0.8525], ["O", 0.4194, 0.6487, 0.2894], ["P", 0.9744, 0.4871, 0.6348], ["O", 0.834, 0.9532, 0.4809], ["O", 0.4051, 0.2179, 0.6317], ["O", 0.5624, 0.0802, 0.0651], ["O", 0.5412, 0.1103, 0.3882], ["O", 0.8996, 0.7984, 0.5615], ["O", 0.2515, 0.983, 0.8623], ["P", 0.0045, 0.7861, 0.5004], ["P", 0.1012, 0.6444, 0.5378], ["P", 0.7943, 0.0293, 0.018], ["P", 0.9662, 0.9558, 0.1232], ["P", 0.9884, 0.1224, 0.7277], ["O", 0.463, 0.0645, 0.2225], ["O", 0.0207, 0.8665, 0.4299], ["O", 0.6551, 0.6283, 0.071], ["O", 0.4106, 0.934, 0.7533], ["O", 0.6022, 0.6151, 0.802], ["P", 0.5372, 0.1387, 0.1649], ["O", 0.8718, 0.2792, 0.5445], ["P", 0.8325, 0.0311, 0.3879], ["O", 0.0086, 0.0537, 0.1024], ["O", 0.715, 0.049, 0.379], ["O", 0.5708, 0.3046, 0.5929], ["O", 0.9992, 0.8597, 0.1605], ["O", 0.9904, 0.4145, 0.713], ["O", 0.1967, 0.6152, 0.4975], ["O", 0.7033, 0.1377, 0.8311], ["O", 0.5022, 0.2396, 0.1486], ["P", 0.6432, 0.5067, 0.8221], ["O", 0.8484, 0.0254, 0.9118], ["P", 0.9443, 0.3398, 0.4722], ["P", 0.8507, 0.3389, 0.2719], ["O", 0.7232, 0.6526, 0.6645], ["O", 0.5408, 0.1251, 0.7286], ["O", 0.3534, 0.8292, 0.5935], ["O", 0.2946, 0.7063, 0.1511], ["P", 0.8163, 0.4911, 0.1905], ["P", 0.5288, 0.8571, 0.282], ["O", 0.8791, 0.5622, 0.6539], ["O", 0.7212, 0.4797, 0.5724], ["O", 0.3509, 0.0774, 0.3805], ["O", 0.575, 0.4237, 0.7858], ["O", 0.8606, 0.2342, 0.2474], ["P", 0.3139, 0.9998, 0.7756], ["O", 0.638, 0.1264, 0.2288], ["O", 0.2825, 0.9991, 0.6617], ["O", 0.6935, 0.9645, 0.9939], ["O", 0.7802, 0.4822, 0.0745], ["O", 0.546, 0.7672, 0.3587], ["O", 0.8814, 0.9981, 0.2971], ["O", 0.9248, 0.1969, 0.7767], ["O", 0.9615, 0.1227, 0.6048], ["O", 0.9498, 0.4483, 0.5256], ["O", 0.6154, 0.892, 0.2264], ["O", 0.4049, 0.3436, 0.4853], ["P", 0.8612, 0.1597, 0.5587], ["P", 0.438, 0.1825, 0.7338], ["P", 0.3952, 0.7103, 0.1884], ["O", 0.8167, 0.5942, 0.224], ["O", 0.926, 0.0052, 0.7447], ["O", 0.4257, 0.4038, 0.6673], ["O", 0.9134, 0.421, 0.2027], ["O", 0.4795, 0.6659, 0.113], ["O", 0.516, 0.8964, 0.0179], ["P", 0.4644, 0.3215, 0.573], ["P", 0.6186, 0.077, 0.8029], ["P", 0.3842, 0.9294, 0.6255], ["O", 0.5998, 0.6259, 0.2493], ["O", 0.3626, 0.1186, 0.7895], ["O", 0.7417, 0.7847, 0.4494], ["O", 0.4599, 0.277, 0.803], ["O", 0.4602, 0.9928, 0.576], ["O", 0.5455, 0.4824, 0.1295], ["O", 0.5408, 0.5887, 0.4306], ["O", 0.0846, 0.7562, 0.5857], ["O", 0.7998, 0.6302, 0.9473], ["O", 0.7996, 0.88, 0.7996], ["O", 0.0573, 0.5698, 0.6206], ["P", 0.7122, 0.8841, 0.7279], ["P", 0.801, 0.8471, 0.515], ["P", 0.5647, 0.5883, 0.1416], ["O", 0.0389, 0.2954, 0.4449], ["O", 0.6451, 0.9763, 0.7376], ["O", 0.8509, 0.9483, 0.0831], ["O", 0.877, 0.125, 0.4425], ["O", 0.531, 0.6874, 0.6373], ["O", 0.6441, 0.7917, 0.7551], ["O", 0.4371, 0.819, 0.2147], ["P", 0.4513, 0.3956, 0.7787], ["P", 0.648, 0.1429, 0.3469], ["O", 0.872, 0.3737, 0.3834], ["O", 0.4778, 0.9354, 0.3545], ["P", 0.9026, 0.9477, 0.8406], ["O", 0.0071, 0.6701, 0.463], ["P", 0.7343, 0.5683, 0.0075], ["O", 0.0948, 0.1005, 0.738], ["O", 0.7435, 0.4971, 0.7646], ["O", 0.7513, 0.4058, 0.2469], ["O", 0.7763, 0.1287, 0.0567], ["O", 0.5519, 0.0312, 0.8891]]}, "structure_after_r2scan": {"lattice_angstrom": [[12.308, -0.358, -0.074], [-0.358, 12.386, 0.438], [-0.074, 0.438, 12.337]], "sites_fractional": [["O", 0.8143, 0.0999, 0.5795], ["P", 0.6153, 0.9528, 0.9895], ["P", 0.7395, 0.5129, 0.6654], ["P", 0.4706, 0.6291, 0.4051], ["P", 0.4511, 0.0571, 0.31], ["O", 0.9707, 0.8097, 0.8256], ["O", 0.6906, 0.2508, 0.378], ["O", 0.5929, 0.5027, 0.9509], ["P", 0.6155, 0.7089, 0.6919], ["O", 0.7541, 0.8834, 0.5781], ["O", 0.2706, 0.392, 0.8678], ["O", 0.3488, 0.6296, 0.3601], ["P", 0.9763, 0.5114, 0.6924], ["O", 0.8151, 0.9479, 0.4003], ["O", 0.3844, 0.2055, 0.6119], ["O", 0.6188, 0.0417, 0.0753], ["O", 0.5775, 0.0743, 0.3437], ["O", 0.9416, 0.8528, 0.5328], ["O", 0.2219, 0.9192, 0.8288], ["P", 0.0687, 0.8417, 0.5], ["P", 0.1173, 0.683, 0.5986], ["P", 0.8522, 0.9889, 0.023], ["P", 0.9831, 0.9007, 0.2007], ["P", 0.057, 0.1371, 0.7189], ["O", 0.4582, 0.0836, 0.1798], ["O", 0.1115, 0.9347, 0.4346], ["O", 0.5658, 0.612, 0.1096], ["O", 0.3861, 0.8728, 0.7108], ["O", 0.559, 0.6326, 0.7886], ["P", 0.5496, 0.1403, 0.1036], ["O", 0.9079, 0.2816, 0.5198], ["P", 0.8698, 0.0488, 0.3349], ["O", 0.0841, 0.9262, 0.1432], ["O", 0.7679, 0.0969, 0.2806], ["O", 0.5234, 0.3623, 0.6197], ["O", 0.9547, 0.8216, 0.2915], ["O", 0.0413, 0.4577, 0.7745], ["O", 0.2083, 0.6165, 0.619], ["O", 0.7378, 0.1475, 0.8093], ["O", 0.5149, 0.2075, 0.0109], ["P", 0.5677, 0.5105, 0.8277], ["O", 0.934, 0.9807, 0.9259], ["P", 0.9966, 0.379, 0.4978], ["P", 0.8898, 0.4056, 0.283], ["O", 0.7049, 0.6354, 0.6522], ["O", 0.5473, 0.1525, 0.7256], ["O", 0.3228, 0.8192, 0.5142], ["O", 0.21, 0.6825, 0.2095], ["P", 0.8018, 0.5513, 0.1977], ["P", 0.4979, 0.833, 0.2822], ["O", 0.8518, 0.5239, 0.727], ["O", 0.7338, 0.4542, 0.5693], ["O", 0.3719, 0.117, 0.3605], ["O", 0.4625, 0.4493, 0.81], ["O", 0.899, 0.2957, 0.2546], ["P", 0.2968, 0.9517, 0.7422], ["O", 0.6296, 0.2009, 0.1854], ["O", 0.2694, 0.9822, 0.6195], ["O", 0.7399, 0.9359, 0.9727], ["O", 0.7366, 0.511, 0.0913], ["O", 0.5103, 0.7536, 0.3876], ["O", 0.9487, 0.0237, 0.2514], ["O", 0.9706, 0.1985, 0.7599], ["O", 0.0266, 0.1273, 0.5842], ["O", 0.9591, 0.4631, 0.5776], ["O", 0.6001, 0.8659, 0.2301], ["O", 0.3709, 0.3653, 0.4644], ["P", 0.9142, 0.1541, 0.5372], ["P", 0.4206, 0.1666, 0.7246], ["P", 0.322, 0.6684, 0.2367], ["O", 0.7844, 0.663, 0.2135], ["O", 0.0297, 0.0026, 0.7494], ["O", 0.3287, 0.3872, 0.6657], ["O", 0.9207, 0.5042, 0.1917], ["O", 0.3771, 0.5769, 0.1729], ["O", 0.5445, 0.8567, 0.008], ["P", 0.4146, 0.3435, 0.5724], ["P", 0.6387, 0.087, 0.7839], ["P", 0.3713, 0.9079, 0.5745], ["O", 0.5312, 0.5772, 0.3068], ["O", 0.3715, 0.061, 0.7765], ["O", 0.7805, 0.7413, 0.4461], ["O", 0.4026, 0.2542, 0.807], ["O", 0.4654, 0.9806, 0.5408], ["O", 0.5064, 0.4191, 0.1807], ["O", 0.4909, 0.5781, 0.5108], ["O", 0.1141, 0.8091, 0.6216], ["O", 0.7049, 0.6812, 0.9628], ["O", 0.8345, 0.945, 0.7576], ["O", 0.0061, 0.6351, 0.655], ["P", 0.7362, 0.9075, 0.6954], ["P", 0.8263, 0.8433, 0.4793], ["P", 0.4938, 0.5321, 0.1945], ["O", 0.1095, 0.3548, 0.4984], ["O", 0.6493, 0.9912, 0.6999], ["O", 0.8798, 0.8979, 0.1113], ["O", 0.9301, 0.1242, 0.4119], ["O", 0.544, 0.7596, 0.6142], ["O", 0.6898, 0.7972, 0.7544], ["O", 0.4074, 0.7699, 0.2131], ["P", 0.3486, 0.3695, 0.7885], ["P", 0.6663, 0.1662, 0.3059], ["O", 0.9516, 0.4399, 0.3885], ["O", 0.4319, 0.9294, 0.3196], ["P", 0.9548, 0.9245, 0.8188], ["O", 0.0774, 0.7169, 0.4739], ["P", 0.6569, 0.5898, 0.0275], ["O", 0.1749, 0.1544, 0.728], ["O", 0.6644, 0.4675, 0.7687], ["O", 0.7709, 0.4557, 0.2895], ["O", 0.8445, 0.0979, 0.055], ["O", 0.5779, 0.0189, 0.8797]]}, "run_times": ["r²SCAN and HSE06 on the channel's crystal in our DFT code (4 atoms): 11 s on 16 vCPUs (Intel Xeon).", "melt, quench and vibrations of the glass with PET-MAD, 6 runs (112 atoms): 2,227 to 4,585 s each on 4 vCPUs (AMD EPYC).", "r²SCAN relaxation of the glass in our DFT code, 6 runs (112 atoms): 419 to 1,302 s each on 16 vCPUs (AMD EPYC, Intel Xeon).", "levels of the glass in our DFT code, once with HSE06 and twice with dielectric-dependent PBE0, 6 runs (112 atoms): 231 to 445 s each on 16 vCPUs (AMD EPYC, Intel Xeon).", "melt and quench of the insulator on the channel with PET-MAD, 10 runs (289 atoms): 955 to 2,110 s each on 16 vCPUs (AMD EPYC, Intel Xeon).", "r²SCAN relaxation of the stack in our DFT code, 10 runs (379 atoms): 726 to 1,161 s each on 16 vCPUs (AMD EPYC, Intel Xeon)."]}